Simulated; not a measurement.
{"formula": "KOCN", "space_group": "Ima2", "property": "refractive index and optical absorption", "method": {"name": "r²SCAN by independent particles, moved to HSE06's gap, without excitons, local fields, phonons or spin–orbit coupling", "program": "dft", "known_error": "In our tests on 54 crystals with direct gaps over 1.2 eV, it missed the refractive index measured below the gap by 3% on average, while Abbe numbers were about a quarter too high, and absorption near the edge was often only half the measured."}, "notes": ["Local fields, which are strong in a molecule or a molecular ion, would lower the index most along its bonds, and can halve the birefringence, though they hardly changed a carbonate's.", "The onsets share the error of HSE06's gap. In our tests on 19 crystals other than halides to which it gave over 6 eV, HSE06 missed the measured gap, mostly an edge of absorption, by 0.65 eV on average, and was usually too narrow.", "The remaining notes are on the crystal's structure and ground state.", "The gap in r²SCAN is typically 20 to 30% too narrow, by our tests."], "caution": "The crystal's structure or ground state is in some doubt; see the notes after the results.", "structure": {"cell": {"a": 6.936, "b": 6.031, "c": 6.094}, "sites": [["K", "4a", 0, 0, 0], ["C", "4b", 0.25, 0.0028, 0.4948], ["O", "4b", 0.25, 0.6396, 0.1366], ["N", "4b", 0.25, 0.1404, 0.3557]], "relaxed_in": "r²SCAN", "starting_structure": "a calculated one from the Materials Project"}, "values": {"refractive_index_at_long_wavelengths": 1.58, "electronic_permittivity": 2.51, "refractive_index_at_589_nm": 1.6, "refractive_index_at_589_nm_by_polarisation": {"along a": 1.46, "along b": 1.66, "along c": 1.67}, "birefringence_at_long_wavelengths": 0.198, "birefringence_at_589_nm": 0.209, "abbe_number": 54, "onset_of_direct_absorption_at_1_per_μm_eV": 7.15, "onset_above_band_gap_eV": 0.79, "onset_of_direct_absorption_at_10_per_μm_eV": 8.01, "direct_absorption_at_589_nm_per_μm": 0, "efficiency_of_an_ideal_solar_cell_0.5_μm_thick_by_direct_absorption_percent": 0.0}, "ground_state": {"method": "r²SCAN", "program": "dft", "energy_above_hull_meV_per_atom": 53, "magnetic_order": "none"}, "notes_on_the_results": {"notes": ["Every transition is moved up by 0.95 eV, which makes the least direct gap 6.47 eV, as in HSE06. The band gap in HSE06 is 6.36 eV, and without phonons nothing is absorbed between the two.", "The transition across r²SCAN's least direct gap, at Γ, is weak: its Kane energy 2|p|²/m is 0.04 eV, as a mean over polarisations (0.00 along a, 0.00 along b and 0.11 along c). The first transition at that point whose mean Kane energy is 1 eV or more lies 2.70 eV higher.", "Direct absorption that is under 1 per μm, but can still matter in a thick piece, begins at the least direct gap of 6.47 eV.", "Some polarisation reaches 1 per μm at 6.80 eV, and at 7.79 eV all of them do, a spread of 1.00 eV. By axis, it is first reached at 6.80 eV along a, 7.68 eV along b and 7.79 eV along c.", "Up to 13 eV, the mean ε₂, smoothed by 0.1 eV, has peaks of 7.7 at 9.1 eV and 2.3 at 12.3 eV.", "The remaining notes are on the crystal's structure and ground state.", "The crystal lies 53 meV per atom above another structure of this formula, one from our own calculations in space group R-3c."]}, "run_times": {"this_property": ["HSE06 single point with band energies (8 atoms, 45 k-points, bands at 6 k-points): 8 s on 16 vCPUs (AMD EPYC).", "r²SCAN single point with independent-particle optics (8 atoms, 5×5×5 k-mesh, 53 bands, k·p interpolation between the k-points): 29 s on 4 vCPUs (Intel Xeon).", "r²SCAN single point with independent-particle optics (8 atoms, 5×5×5 k-mesh, 1 k-point for the optics, 19 empty bands): 12 s on 4 vCPUs (Intel Xeon).", "Together these used 4.9 vCPU-minutes."]}}